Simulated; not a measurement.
{"formula": "Na2PdBr6", "space_group": "P2_1/c", "property": "effective masses", "method": {"name": "r²SCAN+rVV10 without spin–orbit coupling or phonons, as the bare bands' conductivity masses, averaged over each edge's carriers at 300 K", "program": "The DFT code and BoltzTraP2 26.3.1", "known_error": "We have no test on bands as narrow as its holes', whose masses depend strongly on the functional, and whose real carriers often hop as small polarons, while in our tests the electrons' masses of 12 semiconductors were 8% off HSE06's."}, "notes": ["A carrier's mass is the harmonic mean over directions.", "The distance to the next band is the least at one k-point, among the states within 0.1 eV of the edge.", "Coordinates of k are in the reciprocal axes of the conventional cell.", "The remaining notes are on the crystal's structure and ground state.", "In our tests on compounds of Rh, Ir, Pd, Pt or Au with oxygen or a halogen, the gap in r²SCAN+rVV10 was typically 30 to 50% narrower than HSE06's, which may itself be too wide."], "caution": "Some of these results are doubtful; see the notes after them.", "structure": {"cell": {"a": 6.798, "b": 7.07, "c": 11.873, "beta": 124.11}, "sites": [["Na", "4e", 0.2892, 0.0923, 0.7591], ["Pd", "2a", 0, 0, 0], ["Br", "4e", 0.1349, 0.0113, 0.2427], ["Br", "4e", 0.2288, 0.7026, 0.0458], ["Br", "4e", 0.3517, 0.1911, 0.0554]], "relaxed_in": "r²SCAN+rVV10", "starting_structure": "a calculated one from the Open Quantum Materials Database"}, "values": {"electron_mass_mₑ": 1.9, "electron_masses_by_direction_mₑ": {"along b": 1.5, "at 7° from the normal to the ab plane": 2.0, "at 7° from a": 2.4}, "electron_density_of_states_mass_mₑ": 3.3, "effective_density_of_conduction_states_at_300_K_per_cm3": 1.5e+20, "conduction_bottom_at": "zone-boundary point k = (0.5, 0.5, −0.5)", "distance_to_the_next_conduction_band_eV": 0.0, "hole_mass_mₑ": 4.5, "hole_masses_by_direction_mₑ": {"at 16° from the normal to the ab plane": 2.8, "along b": 5.3, "at 16° from a": 8.9}, "hole_density_of_states_mass_mₑ": 6.7, "effective_density_of_valence_states_at_300_K_per_cm3": 4.3e+20, "valence_top_at": "near k = (0.09, 0, −0.43)", "distance_to_the_next_valence_band_eV": 0.0}, "ground_state": {"method": "r²SCAN+rVV10", "program": "dft", "energy_above_hull_meV_per_atom": 0, "magnetic_order": "none"}, "notes_on_the_results": {"notes": ["Two bands meet at the conduction bottom, to within 5 meV.", "HSE06 puts the valence top at Γ, so the holes' masses may differ from these.", "With spin–orbit coupling the valence top is at Γ, so the holes' masses may differ from these.", "A check of the slopes at some points suggests that the interpolation makes the holes about 9% too heavy."]}, "run_times": {"this_property": ["r²SCAN+rVV10 single point with band energies, 6 runs (18 atoms, 24 k-points): from 13 s (bands at 39 k-points) to 78 s (bands at 320 k-points) on 16 vCPUs, summing to 2.8 min.", "r²SCAN+rVV10 single point with band energies (18 atoms, 24 k-points, bands at 1 k-point): 9 s on 4 vCPUs (Intel Xeon).", "BoltzTraP2, band interpolation and Boltzmann transport (18 atoms, 15 bands, 611 irreducible k-points): 25 s on 4 vCPUs (AMD EPYC).", "Together these used 47 vCPU-minutes."]}}